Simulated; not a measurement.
{"material": "GaN with Sc on 41.7% of the cation sites, with the dopants in quasi-random arrangement 4, stress-free", "series": ["GaN with 20 Sc on cation sites, in a cell of 48 formula units, stress-free: the dopants' arrangement changes", "GaN with n Sc on cation sites, in a cell of 48 formula units, with the dopants in quasi-random arrangement 4, stress-free: the number n changes"], "method": "Plane-wave PAW DFT in our DFT code, with static nuclei, in a neutral periodic cell of 48 formula units, Ga28Sc20N48. Structures were searched with the learned potential PET-MAD, which also proposed the steps, and relaxed on r²SCAN+rVV10's forces at the k-point (¼, ¼, ¼). Values in r²SCAN, PBEsol and LDA are each relaxed again in that functional, on its own lattice, and HSE06's are single points on the r²SCAN+rVV10 structures. Energies, gaps and charges are taken on four k-points that include Γ, after a search for lower electronic states, which also tries spin in the main method, and in the others if the gap is narrow. A gap is between the last filled and the first empty level there, a defect's included. The smooth cutoff is centred at 570 eV, or 510 eV in HSE06. The cell's size and c/a are free, and it keeps its hexagonal or cubic shape. The cations are in one fixed quasi-random arrangement. Coordinations are Hoppe's effective ones, with their weighted bond lengths. The layered structure is the wurtzite's own cell, relaxed with each column's mean buckling held at zero, so it needn't be a minimum. Rock salt and zinc blende have a quasi-random arrangement of their own. Two cells' levels are lined up by the mean electrostatic potential at their N atoms. There is no vibrational, surface or interface energy.", "known_errors": ["The checks against measurements give mean differences, for r²SCAN+rVV10 unless another method is named. Our marks were set beforehand. A value's is in brackets, and changes between compositions or stresses have to be within 50% of their size, with 80% going the right way.", "The lattice constant a, against AlScN and GaScN films: 0.8% off on 13 values (mark 1%); the changes are 31% off; 9 of 9 go the right way. This met our marks.", "The ratio c/a, against AlScN, AlBN, GaScN and ZnMgO films: 0.9% off on 20 values (mark 1.5%); the changes are 33% off; 12 of 12 go the right way. This met our marks.", "The HSE06 gap, against AlScN, AlBN, AlYN and ZnMgO films: 12% off on 13 values (mark 10%); the changes are 39% off; 7 of 8 go the right way. This missed our marks.", "The dopant's share past which rock salt is lower than wurtzite, against where it first appears in films: 33% off on 4 values (mark 25%). This missed our marks. It's 49% against 35 to 40% in AlScN, 37% against 58% in ZnMgO, and 19% against 30% in AlCrN.", "Other dopants weren't checked, nor the effects of vacancies or strain.", "VASP's r²SCAN+rVV10 differs by 1% on 7 energies (of 339 meV per formula unit on average).", "In undoped crystals, on 33 energies (of 350 meV per formula unit on average), the differences from the RPA are 3% for r²SCAN+rVV10, 5% for r²SCAN, 9% for PBEsol, 6% for LDA and 4% for HSE06.", "A doped cell's stress-free phases are searched twice, the second time harder. So a lower form may remain.", "Another quasi-random arrangement of the dopants changed 36 energies between phases by 5% on average, and 27 meV per formula unit at most."], "energy_over_the_wurtzite_phase_meV_per_formula_unit": {"layered hexagonal (held flat)": {"r²SCAN+rVV10": 135.7, "r²SCAN": 147.4, "PBEsol": 118.8, "LDA": 114.6, "HSE06": 144.8, "methods_agree_on_the_sign": "yes"}, "rock salt": {"r²SCAN+rVV10": 243.5, "r²SCAN": 299.6, "PBEsol": 223.7, "LDA": 208.2, "HSE06": 303.6, "methods_agree_on_the_sign": "yes"}, "zinc blende": {"r²SCAN+rVV10": 78.2, "r²SCAN": 76.8, "PBEsol": 71.8, "LDA": 73.6, "HSE06": 81.2, "methods_agree_on_the_sign": "yes"}}, "lowest_of_these": {"r²SCAN+rVV10": "wurtzite", "r²SCAN": "wurtzite", "PBEsol": "wurtzite", "LDA": "wurtzite", "HSE06": "wurtzite"}, "changes": {"from": "GaN with Sc on 41.7% of the cation sites, stress-free", "the wurtzite phase's own energy, in meV per formula unit": {"r²SCAN+rVV10": -11.5, "r²SCAN": -11.0, "PBEsol": -10.0, "LDA": -10.9, "HSE06": -10.3, "methods_agree_on_the_sign": "yes"}, "the layered hexagonal (held flat) phase's energy over the wurtzite phase's, in meV per formula unit": {"r²SCAN+rVV10": 0.5, "r²SCAN": -0.2, "PBEsol": -0.2, "LDA": 0.3, "HSE06": -0.7, "methods_agree_on_the_sign": "too close to tell"}, "the rock salt phase's energy over the wurtzite phase's, in meV per formula unit": {"r²SCAN+rVV10": 8.0, "r²SCAN": 7.6, "PBEsol": 6.4, "LDA": 6.8, "HSE06": 7.0, "methods_agree_on_the_sign": "yes"}, "the zinc blende phase's energy over the wurtzite phase's, in meV per formula unit": {"r²SCAN+rVV10": 5.2, "r²SCAN": 4.9, "PBEsol": 3.5, "LDA": 3.9, "HSE06": 4.3, "methods_agree_on_the_sign": "yes"}, "the wurtzite phase's gap, in eV": {"r²SCAN+rVV10": 0.06, "r²SCAN": 0.06, "PBEsol": 0.06, "LDA": 0.06, "HSE06": 0.05, "methods_agree_on_the_sign": "yes"}, "the wurtzite phase's last filled and first empty levels, in eV": {"HSE06": [0.04, 0.09]}}, "phases": {"wurtzite": {"search": "PET-MAD relaxed 51 starts, of which 51 kept this phase, and r²SCAN+rVV10 refined 2.", "r²SCAN+rVV10": {"a_A": 3.34, "c_A": 5.148, "c_over_a": 1.541, "mean_u": 0.3926, "least_and_most_buckling_of_a_column_A": [0.44, 0.63], "volume_per_cation_site_A3": 24.86, "by_element": {"Ga": {"coordination": 4.0, "bond_A": 1.962, "bader_charge_e": 1.64}, "Sc": {"coordination": 4.0, "bond_A": 2.083, "bader_charge_e": 1.89}, "N": {"coordination": 3.9, "bond_A": 2.003, "bader_charge_e": -1.74}}}, "r²SCAN": {"a_A": 3.343, "c_A": 5.173}, "PBEsol": {"a_A": 3.338, "c_A": 5.146}, "LDA": {"a_A": 3.311, "c_A": 5.087}, "gap_eV": {"r²SCAN+rVV10": 3.08, "r²SCAN": 3.1, "PBEsol": 2.64, "LDA": 2.82, "HSE06": 3.87}}, "layered hexagonal (held flat)": {"r²SCAN+rVV10": {"a_A": 3.481, "c_A": 4.534, "c_over_a": 1.302, "mean_u": 0.5, "least_and_most_buckling_of_a_column_A": [0.0, 0.0], "volume_per_cation_site_A3": 23.8, "by_element": {"Ga": {"coordination": 4.1, "bond_A": 2.005, "bader_charge_e": 1.67}, "Sc": {"coordination": 4.7, "bond_A": 2.132, "bader_charge_e": 1.9}, "N": {"coordination": 4.3, "bond_A": 2.055, "bader_charge_e": -1.76}}}, "r²SCAN": {"a_A": 3.486, "c_A": 4.554}, "PBEsol": {"a_A": 3.482, "c_A": 4.524}, "LDA": {"a_A": 3.453, "c_A": 4.475}, "gap_eV": {"r²SCAN+rVV10": 2.13, "r²SCAN": 2.14, "PBEsol": 1.73, "LDA": 1.7, "HSE06": 2.92}, "last_filled_and_first_empty_levels'_shifts_from_the_wurtzite_phase_eV": {"HSE06": [0.93, -0.02]}}, "rock salt": {"search": "PET-MAD relaxed 51 starts, of which 51 kept this phase, and r²SCAN+rVV10 refined 2.", "r²SCAN+rVV10": {"a_A": 4.339, "volume_per_cation_site_A3": 20.42, "by_element": {"Sc": {"coordination": 5.9, "bond_A": 2.198, "bader_charge_e": 1.92}, "Ga": {"coordination": 5.9, "bond_A": 2.142, "bader_charge_e": 1.69}, "N": {"coordination": 5.9, "bond_A": 2.164, "bader_charge_e": -1.78}}}, "r²SCAN": {"a_A": 4.348}, "PBEsol": {"a_A": 4.336}, "LDA": {"a_A": 4.298}, "gap_eV": {"r²SCAN+rVV10": 2.01, "r²SCAN": 2.02, "PBEsol": 1.55, "LDA": 1.5, "HSE06": 2.82}, "last_filled_and_first_empty_levels'_shifts_from_the_wurtzite_phase_eV": {"HSE06": [0.63, -0.43]}}, "zinc blende": {"search": "PET-MAD relaxed 51 starts, of which 51 kept this phase, and r²SCAN+rVV10 refined 2.", "r²SCAN+rVV10": {"a_A": 4.645, "volume_per_cation_site_A3": 25.06, "by_element": {"Sc": {"coordination": 4.0, "bond_A": 2.078, "bader_charge_e": 1.88}, "Ga": {"coordination": 4.0, "bond_A": 1.966, "bader_charge_e": 1.61}, "N": {"coordination": 3.9, "bond_A": 2.006, "bader_charge_e": -1.72}}}, "r²SCAN": {"a_A": 4.655}, "PBEsol": {"a_A": 4.643}, "LDA": {"a_A": 4.601}, "gap_eV": {"r²SCAN+rVV10": 3.08, "r²SCAN": 3.08, "PBEsol": 2.63, "LDA": 2.75, "HSE06": 3.91}, "last_filled_and_first_empty_levels'_shifts_from_the_wurtzite_phase_eV": {"HSE06": [-0.23, -0.19]}}}, "r²SCAN+rVV10_structure_of_the_wurtzite_phase": {"cell_A": [[10.02, 0.0, 0.0], [0.0, 11.57, 0.0], [0.0, 0.0, 10.296]], "fractional_positions": {"Ga": "0.9997 0.9977 0.9997; 0.9990 0.1672 0.2557; 0.1668 0.4210 0.2588; 0.9969 0.0011 0.5042; 0.0039 0.1620 0.7495; 0.0017 0.5052 0.0058; 0.1619 0.7527 0.0070; 0.0009 0.6677 0.2498; 0.1655 0.9265 0.2523; 0.9984 0.6710 0.7534; 0.1552 0.9147 0.7506; 0.3340 0.1614 0.2562; 0.3334 0.9966 0.5088; 0.4984 0.2446 0.5094; 0.3255 0.1584 0.7488; 0.4991 0.7513 0.0007; 0.3302 0.6667 0.2555; 0.3347 0.5020 0.5073; 0.5040 0.7501 0.5038; 0.5065 0.9119 0.7561; 0.6707 0.9944 0.0039; 0.8399 0.4128 0.2514; 0.8354 0.2498 0.5080; 0.8415 0.4253 0.7536; 0.8389 0.7512 0.9986; 0.8341 0.7544 0.5063; 0.6733 0.6738 0.7549; 0.8350 0.9140 0.7563", "Sc": "0.1629 0.2484 0.0107; 0.1688 0.2425 0.4836; 0.1585 0.4121 0.7436; 0.9982 0.5044 0.4927; 0.1632 0.7581 0.4860; 0.3259 0.9942 0.9859; 0.4966 0.2449 0.9915; 0.4923 0.4144 0.2559; 0.4997 0.4167 0.7401; 0.3267 0.5082 0.9957; 0.4898 0.9139 0.2434; 0.3293 0.6782 0.7425; 0.8395 0.2486 0.9887; 0.6699 0.1704 0.2524; 0.6649 0.9916 0.4967; 0.6705 0.1601 0.7414; 0.6717 0.5031 0.9942; 0.6702 0.6672 0.2445; 0.8450 0.9147 0.2440; 0.6719 0.5029 0.5001", "N": "0.0109 0.0098 0.1884; 0.1681 0.2523 0.2209; 0.9851 0.1599 0.4442; 0.1760 0.4216 0.4514; 0.9945 0.9996 0.6940; 0.1657 0.2357 0.6875; 0.0046 0.1544 0.9377; 0.1558 0.4187 0.9457; 0.0028 0.5014 0.2005; 0.1661 0.7553 0.2034; 0.9885 0.6746 0.4371; 0.1651 0.9345 0.4423; 0.9942 0.5117 0.6926; 0.1511 0.7578 0.6864; 0.0023 0.6676 0.9458; 0.1495 0.9082 0.9396; 0.3213 0.0055 0.1874; 0.4900 0.2446 0.1949; 0.3485 0.1553 0.4463; 0.4953 0.4112 0.4650; 0.3318 0.9903 0.7034; 0.4890 0.2391 0.7013; 0.3245 0.1645 0.9371; 0.4981 0.4190 0.9441; 0.3217 0.5061 0.1993; 0.4893 0.7412 0.1894; 0.3432 0.6633 0.4497; 0.4860 0.9092 0.4454; 0.3278 0.5047 0.6992; 0.5126 0.7528 0.6940; 0.3289 0.6833 0.9438; 0.5102 0.9130 0.9485; 0.6680 0.9976 0.1994; 0.8464 0.2534 0.1909; 0.6677 0.1709 0.4615; 0.8349 0.4058 0.4409; 0.6696 0.9864 0.6975; 0.8458 0.2588 0.7011; 0.6692 0.1544 0.9459; 0.8466 0.4239 0.9423; 0.6731 0.4911 0.2025; 0.8457 0.7444 0.1850; 0.6700 0.6782 0.4462; 0.8433 0.9130 0.4451; 0.6776 0.5082 0.7047; 0.8364 0.7528 0.6980; 0.6689 0.6790 0.9470; 0.8356 0.9154 0.9492"}}, "run_times": ["one phase's search with PET-MAD, and its r²SCAN+rVV10 relaxations in our DFT code, 6 runs (96 atoms): 108 to 394 s each on 8 vCPUs (AMD EPYC, Intel Xeon).", "one route's r²SCAN+rVV10 relaxations and elastic bands in our DFT code, with starts and steps from PET-MAD (96 atoms): 1,148 s on 8 vCPUs (Intel Xeon).", "r²SCAN+rVV10 single points in our DFT code, with a search for lower electronic states and Bader charges (96 atoms): 2,136 s on 8 vCPUs (Intel Xeon).", "the phases, bands and saddle relaxed again in r²SCAN, in our DFT code, with steps from PET-MAD (96 atoms): 498 s on 8 vCPUs (Intel Xeon).", "r²SCAN single points in our DFT code, with a search for lower electronic states (96 atoms): 458 s on 8 vCPUs (Intel Xeon).", "the phases, bands and saddle relaxed again in PBEsol, in our DFT code, with steps from PET-MAD (96 atoms): 352 s on 8 vCPUs (Intel Xeon).", "PBEsol single points in our DFT code, with a search for lower electronic states (96 atoms): 307 s on 8 vCPUs (Intel Xeon).", "the phases, bands and saddle relaxed again in LDA, in our DFT code, with steps from PET-MAD (96 atoms): 387 s on 8 vCPUs (Intel Xeon).", "LDA single points in our DFT code, with a search for lower electronic states (96 atoms): 250 s on 8 vCPUs (Intel Xeon).", "HSE06 single points in our DFT code, with a search for lower electronic states (96 atoms): 1,332 s on 16 vCPUs (AMD EPYC)."]}